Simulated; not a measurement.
{"formula": "ZnBeGe2N4", "space_group": "I-4", "property": "surface energy and band edges", "of": {"face": "(1 0 1)", "terminations": ["Zn, with N at 0.53 Å beneath it as cut", "N, with Ge at 0.49 Å beneath it as cut"]}, "method": {"name": "r²SCAN on a slab", "program": "dft"}, "notes": ["The cut breaks 9.5 Zn–N (2.00 Å), 4.7 Be–N (1.80 Å) and 4.7 Ge–N (1.87 Å) bonds per nm², for the two new faces together.", "The slab's two sides differ, so its energy and stress are their means, and any pair of numbers is in the order of the terminations.", "The slab is bare and stoichiometric. A learned potential (PET-OMat) chose its cut.", "The remaining notes are on the crystal's structure and ground state.", "The gap in r²SCAN is typically 20 to 30% too narrow, by our tests."], "caution": "Some of these results are doubtful; see the notes after them.", "structure": {"cell": {"a": 4.352, "c": 8.648}, "sites": [["Zn", "2a", 0, 0, 0], ["Be", "2c", 0, 0.5, 0.25], ["Ge", "2b", 0, 0, 0.5], ["Ge", "2d", 0, 0.5, 0.75], ["N", "8g", 0.2286, 0.2429, 0.3658]], "relaxed_in": "r²SCAN", "starting_structure": "a calculated one from the Open Quantum Materials Database", "slab": {"atoms": 40, "thickness_A": 19.4, "surface_cell": {"a": 4.35, "b": 5.31, "gamma": 114.2}}}, "values": {"mean_surface_energy_J_per_m2": null, "ionisation_energy_eV": null, "electron_affinity_eV": null}, "ground_state": {"method": "r²SCAN", "program": "dft", "energy_above_hull_meV_per_atom": 38, "magnetic_order": "none"}, "notes_on_the_results": {"notes": ["As cut, the slab has an electric field inside, from a polar cut or from charge that passes between its sides, and it wasn't relaxed. Another termination of this face needn't have one. Such a field tilts a slab's levels, and makes its energy depend on its thickness. So its figures are unreliable, and none is given as a value."], "on_the_method": {"known_error": "None applies, since it gives no value."}}, "run_times": {"this_property": ["The learned potential PET-OMat, first guess at the structure, which DFT may not use (8 atoms): 13 s on 4 vCPUs (Intel Xeon).", "The learned potential PET-OMat, screening and relaxations of candidate slabs, 4 runs (at most 128 atoms): from 87 s (1 face) to 10 min (14 faces) on 16 vCPUs, summing to 17 min.", "r²SCAN single point, 16 runs: from 22 s (48 atoms, 16 k-points, cell with vacuum) to 4.7 min (80 atoms, 77 k-points, cell with vacuum) on 16 vCPUs, summing to 25 min.", "r²SCAN single point, 8 runs: from 6 s (8 atoms, 128 k-points) to 84 s (32 atoms, 16 k-points, cell with vacuum) on 4 vCPUs, summing to 4.2 min.", "r²SCAN relaxation in a fixed cell, 5 runs (cell with vacuum): from 14 s (32 atoms, 16 k-points, 5 steps) to 3.9 min (80 atoms, 35 k-points, 5 steps) on 16 vCPUs (AMD EPYC), summing to 6.9 min.", "r²SCAN single point with band energies (48 atoms, 16 k-points, bands at 38 k-points, cell with vacuum): 63 s on 16 vCPUs (AMD EPYC).", "r²SCAN single point with band energies, 2 runs (8 atoms, bands at 1 k-point): 6 s (128 k-points) and 7 s (75 k-points) on 4 vCPUs (AMD EPYC).", "HSE06 single point (8 atoms, 128 k-points): 5 s on 16 vCPUs (AMD EPYC).", "HSE06 single point, 2 runs (cell with vacuum): 2.7 min (32 atoms, 9 k-points) and 23 min (48 atoms, 12 k-points) on 16 vCPUs (AMD EPYC).", "Together these used 21 vCPU-hours.", "These runs were for 5 cuts of its faces together."]}}